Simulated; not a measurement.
{"property": "capture of carriers at a defect's level", "host": "Hf₀.₅Zr₀.₅O₂ in hafnia's polar orthorhombic form, with Hf and Zr in alternate (001) planes", "formula": "HfZrO4", "space_group": "Pc", "defect": "Al on a site of Hf next to W on a site of Hf", "symbol": "Al_Hf–W_Hf", "level": "(-1/-2)", "method": "Every value is calculated by DFT, and not measured, in our plane-wave PAW DFT code. Each is under its method's name: the screened hybrid HSE06; DD-r²SCAN, which is r²SCAN with a share of 1/ε∞ = 0.205 of unscreened exact exchange; the middle-range hybrid HISS; or plain r²SCAN, whose gap is too narrow. The cell has 144 sites, on r²SCAN's lattice, with one mean-value k-point and smooth cutoffs centred on 510 eV (HSE06 and HISS) and 540 eV (DD-r²SCAN and r²SCAN). Each charge's start came from a search of many sites, shapes and spins in r²SCAN and HSE06, on an earlier build. HSE06 relaxed those starts. To find two states that a downhill path joins, one charge's structure is then given the other charge and relaxed. Each method relaxed both states at those spins, and followed each along the line through the minima, with closed shells kept unpolarised. Lower electronic states were searched for at both minima's structures, and not at the other points. The points take a looser SCF tolerance than the default, which moved a test's energy by under 0.2 meV. Where the carrier leaves its orbital on the defect, the difference of the two curves is extended as a straight line. Levels have Kumagai and Oba's correction (Phys. Rev. B 89, 195205), and count from that method's own band edges. The ions beyond the cell are added, as a second vibration that a point charge displaces, to the relaxation energies, Huang–Rhys factors, light, barriers and cross-sections. Cross-sections follow Alkauskas, Yan and Van de Walle (Phys. Rev. B 90, 075202), on each method's anharmonic curves. All take HSE06's electron–phonon coupling with the bands within 26 meV of the edge, uncorrected for the cell's charge, and a point charge's Sommerfeld factor at HSE06's harmonic mean mass. That analysis is by our own code. There is no spin–orbit coupling, dispersion term, vibrational entropy or narrowing of the gap by vibrations.", "lab_check": {"result": "This kind missed most of the marks that were set before it was compared with measurements. Only its levels passed. The figures are HSE06's, mostly for Si, Ge and GaN, and no gate oxide or silicon nitride was checked.", "levels": "Passed in HSE06 and DD-r²SCAN, and missed in the other two. 55 of 57 were found, and missed by 0.13 eV on average (10% of the gap), and by up to 0.67. DD-r²SCAN's missed by 0.13, HISS's by 0.18 and r²SCAN's by 0.28. Differences within a host missed by 0.14 eV, which is 90% of their mean size, though those over 0.2 eV had the right sign in 93% of pairs. The only three in oxides (Ga₂O₃ and ZnO) were all about 0.4 eV too shallow (34 to 71% of their depth). HSE06's gaps of GaN and AlN are 8% too narrow, and the other hybrids' 5 to 16% too wide. Oxides' gaps may be further off.", "relaxation_energies": "Missed. 20 were too large by 0.17 eV on average (53% of the measured mean), as an offset and not a factor, and the other hybrids' were larger still. In GaN about 0.07 eV of that comes from how the measured ones are defined. Changes within a host were good to 28%, and those over 0.1 eV had the right sign in 96% of pairs. Ten phonon energies were 37% too low, largely as they leave out the ions beyond the cell.", "light": "Missed. All 16 energies were too low, by 0.45 eV on average (17%; DD-r²SCAN's missed by 12% and HISS's by 11%) and by up to 1.3 in ZnO, though changes over 0.2 eV within a host all had the right sign. Ten widths in GaN were within 11% on average, but their order was unreliable.", "cross_sections": "Missed badly. 30 of 44 got a value. The 16 that release under three times their relaxation energy were off by a median factor of 10, and by up to 10⁵. The other 14 were off by a median factor of about 6,000, and by up to 10¹⁰ or more, nearly all too low, as were all 7 at attractive centres.", "barriers": "Missed. The cross-sections' own had a value for only 11, which missed by 0.02 eV on average, or as much as their size. Of the 16 classical barriers on the curves, 8 were under 0.1 eV, and the rest were 0.12 to 2.3 eV. So a high barrier or a small cross-section here doesn't show that the real capture is slow."}, "known_error": "A random sample, of 69 levels of 25 defects, was repeated in HSE06 in a cell about twice as large, at one k-point. In gaps over 2 eV the levels moved by 0.3% of the gap on average, the relaxation energies by 1.5% of their mean and the barriers by 5% of theirs. In narrower gaps those were 1.3%, 7% and 27%, the last mostly in a few cases. Cross-sections typically moved under twofold, but at worst by over 10⁵ (in Ge). By the later, fuller set of those repeats, about one in nine distances between the minima, and one in seven Huang–Rhys factors, moved by 10% or more. Searching 26 crossings in all coordinates changed their barriers by about 20% of their mean, and lowered 5 by over 0.1 eV. In a small cell, VASP's HSE06 repeated 172 sums of the two relaxation energies to 0.3% of their mean in the wider gaps, and to 0.5% in the narrower. In one more it ended in another electronic state, and was 55% higher. A barrier that rests on an extended curve is rough. Searching 61 defects again, with three times the random moves, found a lower state at 7 of their 183 stable charges (4%).", "definitions": "Q is the mass-weighted distance along the straight line from the higher charge's minimum (x = 0) to the lower's (x = 1). A charge's relaxation energy is its energy at the other's structure above its own minimum. Its phonon energy is from the cell's curvature along Q about that minimum, and its Huang–Rhys factor counts the phonons in its relaxation. A barrier on the curves is the least classical energy at which the two states meet, with the carrier at its band's edge. Tunnelling or a crossing off the line can make a real activation energy far lower, and a repulsive centre's field adds to it. Marcus's is (released − λ)²/4λ, for the mean relaxation energy λ, where the two are within twofold. A capture is inverted if it releases more than the final charge's relaxation energy. Light's energies are vertical ones, between the level and that band's edge. They're given where they lie in the gap and both charges keep the carrier on the defect, and don't show that it glows. A width is at half height, for a Gaussian. It takes one vibration along the line for all those in the cell, and so is narrower than they would give wherever soft and stiff ones both take part. A cross-section is for direct capture by many phonons alone, into one final structure, and is the coefficient over √(3kT/m), with the density-of-states mass. It leaves out capture through excited or hydrogen-like states, other vibrations, Auger capture and light, so a real one can be far larger. The carrier is taken to be in its band, though many oxides trap holes by themselves. A host's atom between the sites, with an empty site beside it, has sometimes just swung aside by about 1 Å, with its bonds whole. A small v is a vacancy.", "notes_with_values_in_HSE06_unless_they_name_another_method": ["In this host HSE06 traps a hole with no defect, about 0.35 eV from its band's edge. So a defect binds one only by as much as its level is deeper than that.", "Some of these results are doubtful; see the notes after them."], "band_gap_eV": {"HSE06": 5.62, "DD-r²SCAN": 6.33, "HISS": 6.49, "r²SCAN": 4.47}, "level_above_valence_band_eV": {"HSE06": 4.81, "DD-r²SCAN": 5.16, "HISS": 5.46, "r²SCAN": 4.09}, "distance_between_the_minima_u½Å": {"HSE06": 4.96, "DD-r²SCAN": 4.87, "HISS": 4.67, "r²SCAN": 5.09}, "longest_move_of_an_atom_Å": {"HSE06": 0.35, "DD-r²SCAN": 0.35, "HISS": 0.34, "r²SCAN": 0.36}, "part_of_each_relaxation_energy_from_ions_beyond_the_cell_eV": 0.29, "states": [{"charge": -1, "net_spin_μB": 2, "structure_in_HSE06": "One Al lies on a 7-fold site of Hf, with 6 O at 1.89 to 2.13 Å. One W lies on a 7-fold site of Hf, with 7 O at 1.98 to 2.31 Å. Those two atoms are 3.71 Å apart.", "relaxation_energy_eV": {"HSE06": 1.24, "DD-r²SCAN": 1.3, "HISS": 1.33, "r²SCAN": 1.19}, "phonon_energy_meV": {"HSE06": 24, "DD-r²SCAN": 24, "HISS": 25, "r²SCAN": 24}, "Huang_Rhys_factor": {"HSE06": 43.0, "DD-r²SCAN": 45.0, "HISS": 45.0, "r²SCAN": 42.0}}, {"charge": -2, "net_spin_μB": 3, "structure_in_HSE06": "One Al lies on a 7-fold site of Hf, with 6 O at 1.89 to 2.13 Å. One W lies 0.32 Å from a 7-fold site of Hf, with 6 O at 2.04 to 2.17 Å. Those two atoms are 3.64 Å apart.", "relaxation_is_a_rough_one_from_an_extended_curve_in": "HSE06, DD-r²SCAN, HISS and r²SCAN", "relaxation_energy_eV": {"HSE06": 1.4, "DD-r²SCAN": 1.49, "HISS": 1.61, "r²SCAN": 1.2}, "phonon_energy_meV": {"HSE06": 21, "DD-r²SCAN": 21, "HISS": 23, "r²SCAN": 19}, "Huang_Rhys_factor": {"HSE06": 57.0, "DD-r²SCAN": 60.0, "HISS": 62.0, "r²SCAN": 52.0}}], "electron_capture": {"reaction": "Al_Hf–W_Hf(-1) + e⁻ → Al_Hf–W_Hf(-2)", "centre": "repulsive", "energy_released_eV": {"HSE06": 0.81, "DD-r²SCAN": 1.18, "HISS": 1.04, "r²SCAN": 0.38}, "barrier_rests_on_an_extended_curve_in": "HSE06, DD-r²SCAN, HISS and r²SCAN", "barrier_on_the_curves_eV": {"HSE06": 0.08, "DD-r²SCAN": 0.02, "HISS": 0.06, "r²SCAN": 0.17}, "Marcus's_barrier_eV": {"HSE06": 0.05, "DD-r²SCAN": 0.01, "HISS": 0.03, "r²SCAN": 0.14}, "absorbed_light_that_frees_the_carrier_eV": {"HSE06": 2.05, "DD-r²SCAN": 2.47, "HISS": 2.37, "r²SCAN": 1.57}, "direct_multiphonon_cross_section_at_300_K_cm²": {"HSE06": 2.1e-18, "DD-r²SCAN": 1.7e-17, "HISS": 3.8e-18, "r²SCAN": 6.2e-20}, "its_range_among_the_hybrids_in_decades": 0.9, "in_HSE06": {"coupling_eV_per_u½Å": 0.0064, "coupling_taken_at": "Al_Hf–W_Hf(-2)", "Sommerfeld_factor_at_300_K": 0.015, "coefficient_at_300_K_cm³_per_s": 1.8e-11, "cross_section_cm²": {"150 K": 1.8e-19, "450 K": 6.2e-18}, "its_activation_energy_near_300_K_eV": 0.08}}, "hole_capture": {"reaction": "Al_Hf–W_Hf(-2) + h⁺ → Al_Hf–W_Hf(-1)", "centre": "attractive", "energy_released_eV": {"HSE06": 4.81, "DD-r²SCAN": 5.16, "HISS": 5.46, "r²SCAN": 4.09}, "barrier_rests_on_an_extended_curve_in": "HSE06, DD-r²SCAN, HISS and r²SCAN", "barrier_on_the_curves_eV": {"HSE06": "over 2.5", "DD-r²SCAN": "over 2.5", "HISS": "over 2.5", "r²SCAN": "over 2.5"}, "Marcus's_barrier_eV": {"HSE06": 2.3, "DD-r²SCAN": "over 2.5", "HISS": "over 2.5", "r²SCAN": 1.75}, "emitted_light_eV": {"HSE06": 3.57, "DD-r²SCAN": 3.86, "HISS": 4.13, "r²SCAN": 2.9}, "its_width_at_0_K_eV": {"HSE06": 0.43, "DD-r²SCAN": 0.44, "HISS": 0.45, "r²SCAN": 0.42}, "doubts_on_the_cross_section": "In HSE06 the capture releases over three times its relaxation energy, where one vibration gives far too little, and other routes usually take over. An attractive centre often captures much faster through its hydrogen-like states.", "direct_multiphonon_cross_section_at_300_K_cm²": {"HSE06": "under 1e-24", "DD-r²SCAN": "under 1e-24", "HISS": "under 1e-24", "r²SCAN": "under 1e-24"}, "in_HSE06": {"coupling_eV_per_u½Å": 0.024, "coupling_taken_at": "Al_Hf–W_Hf(-2)", "Sommerfeld_factor_at_300_K": 18.0}}, "agreement_between_methods": {"the_level_lies": {"in the gap's upper half": "HSE06, DD-r²SCAN, HISS and r²SCAN"}, "the_lower_barrier_on_the_curves_is": {"the electron's": "HSE06, DD-r²SCAN, HISS and r²SCAN"}, "the_electron's_capture_is": {"not inverted": "HSE06, DD-r²SCAN, HISS and r²SCAN"}, "the_hole's_capture_is": {"inverted": "HSE06, DD-r²SCAN, HISS and r²SCAN"}, "range_of_λ_among_the_hybrids_as_percent_of_its_mean": 11}, "atoms_in_HSE06": {"orbital_that_takes_the_carrier": "By Löwdin's projections at x = 0.5 and one k-point, which can make like atoms differ, it has 64% on W1 (mostly d) and 5% on Zr3 (mostly d), and 2% on the half of the atoms that is furthest from the defect.", "bonds_and_near_distances_that_change_most_Å_from_-1_to_-2": ["O12–W1 2.309 → 2.933", "Zr2–O12 2.275 → 2.152", "Hf1–O12 2.091 → 1.999", "O12–Zr4 2.083 → 1.991", "O9–W1 2.085 → 2.171", "O7–W1 2.058 → 2.134"], "columns": "atom | place at x = 0, in Å from the defect's middle | move to x = 1, in Å | moments at x = 0 and 1, in μB | Bader charges likewise", "nearest_atoms": ["Al1 | 1.39 1.23 0.06 | 0.01 0.00 0.01 | 0.01 0.01 | 2.58 2.58", "W1 | -1.39 -1.23 -0.06 | 0.21 -0.12 0.16 | 1.53 2.20 | 2.51 2.08", "O1 | 1.74 2.10 1.70 | 0.01 0.01 0.01 | 0.00 0.00 | -1.46 -1.46", "O2 | 0.35 2.61 -0.77 | 0.00 -0.01 0.00 | 0.00 0.00 | -1.48 -1.49", "O3 | 2.92 2.12 -0.76 | 0.01 0.00 0.00 | 0.00 0.00 | -1.45 -1.45", "O4 | -0.57 -0.12 -1.48 | -0.12 -0.10 -0.05 | 0.06 0.06 | -1.28 -1.31", "O5 | 2.11 -0.13 -1.27 | -0.05 0.02 -0.01 | 0.00 0.00 | -1.46 -1.47", "O6 | -0.88 -2.22 1.65 | -0.05 0.02 0.35 | 0.03 0.08 | -1.34 -1.35", "O7 | -2.33 -2.91 -0.78 | 0.04 -0.02 -0.01 | 0.06 0.06 | -1.34 -1.36", "O8 | -0.10 0.17 1.02 | 0.05 0.03 0.03 | 0.04 0.07 | -1.41 -1.43", "O9 | -2.78 -0.29 1.17 | 0.02 0.02 -0.06 | 0.05 0.05 | -1.35 -1.37", "O10 | 0.26 -2.33 -0.83 | 0.08 -0.05 -0.05 | 0.04 0.07 | -1.34 -1.35", "O11 | 2.49 -0.20 1.18 | 0.02 0.00 -0.01 | 0.00 0.00 | -1.42 -1.42", "O12 | -3.06 -0.27 -1.32 | -0.20 0.22 -0.17 | 0.02 0.02 | -1.35 -1.32", "Zr1 | 0.90 -1.19 2.37 | 0.01 -0.02 0.04 | 0.01 0.09 | 2.73 2.69", "Zr2 | -1.75 1.07 -2.60 | -0.03 -0.02 0.02 | 0.02 0.03 | 2.73 2.73", "Hf1 | -4.06 1.08 -0.08 | -0.03 0.02 0.00 | 0.01 0.01 | 2.77 2.77", "Zr3 | -1.74 -3.93 2.46 | -0.03 -0.03 0.04 | 0.01 0.05 | 2.74 2.71", "Zr4 | -4.37 -1.27 -2.60 | -0.03 0.02 -0.01 | 0.01 0.01 | 2.73 2.72"]}, "curves_in_HSE06": {"columns": "x | Q in u½Å | the cell's energy in eV above its own minimum, of Al_Hf–W_Hf(-1) | of Al_Hf–W_Hf(-2). Brackets mark a point that the curve leaves out, as one charge's electrons are changing their state there or before it, and a dash one that wasn't obtained.", "points": ["-0.89 | -4.43 | 2.671 | (3.585)", "-0.72 | -3.55 | 1.461 | (2.384)", "-0.52 | -2.57 | 0.649 | (1.582)", "-0.33 | -1.62 | 0.222 | (1.163)", "0.00 | 0.00 | 0.000 | (0.934)", "0.25 | 1.24 | 0.088 | 0.655", "0.50 | 2.48 | 0.308 | 0.305", "0.75 | 3.72 | 0.608 | 0.078", "1.00 | 4.96 | 0.957 | 0.000", "1.34 | 6.62 | 1.568 | 0.144", "1.68 | 8.35 | 2.483 | 0.604", "2.04 | 10.10 | (3.730) | 1.403", "2.41 | 11.92 | – | 2.602"]}, "repeats": {"HSE06_in_96_sites_at_one_k_point": {"note": "A relaxation energy is a rough one, from an extended curve.", "level_above_valence_band_eV": 4.73, "distance_u½Å": 5.2, "relaxation_energies_eV": [1.15, 1.45], "barriers_eV": {"electron": 0.07, "hole": "over 2.5"}}, "HSE06_in_312_sites_at_one_k_point": {"note": "A relaxation energy is a rough one, from an extended curve.", "level_above_valence_band_eV": 4.81, "distance_u½Å": 5.13, "relaxation_energies_eV": [1.24, 1.39], "barriers_eV": {"electron": 0.08, "hole": "over 2.5"}, "cross_sections_at_300_K_cm²": {"electron": 1.2e-18, "hole": "under 1e-24"}}}, "host_crystal": {"primitive_cell_Å": ["0.0000 5.0511 0.0000", "-0.0077 0.0000 5.0781", "5.2654 0.0000 -0.0080"], "supercell_matrix": [[-2, 1, -1], [1, -2, -1], [-1, -2, 1]], "nearest_image_Å": 12.5, "means_over_directions_in_r²SCAN": {"optical_permittivity": 4.88, "static_permittivity": 23.6, "mean_longitudinal_optical_phonon_meV": 83}, "masses_of_one_band_and_valley_in_HSE06": {"electron": {"density_of_states": 1.8, "harmonic_mean": 1.8}, "hole": {"density_of_states": 2.5, "harmonic_mean": 1.7}}}, "notes_on_the_results": {"notes_with_values_in_HSE06_unless_they_name_another_method": ["This Al_Hf–W_Hf(-2) lies 0.12 eV above the lowest that was found at that charge, and so is metastable. The level between the two charges' lowest states is at 4.69 eV from the valence band's edge."]}, "run_times": ["HSE06 relaxation and search for lower electronic states in our DFT code, 4 runs (144 atoms): 40 to 53 s each on one H100.", "HSE06 in our DFT code: both charges' relaxations, the points of both curves, and the searches for lower electronic states, 3 runs (96 to 312 atoms): 165 to 1,237 s each on one H100.", "HSE06 relaxation of the perfect supercell, and band edges in the primitive cell, in our DFT code, 2 runs (96 to 144 atoms): 12 to 24 s each on one H200.", "HSE06 electron–phonon couplings with the band edges in our DFT code, 2 runs (144 to 312 atoms): 117 to 534 s each on one H100.", "DD-r²SCAN in our DFT code: both charges' relaxations, the points of both curves, and the searches for lower electronic states (144 atoms): 375 s on one H100.", "DD-r²SCAN relaxation of the perfect supercell, and band edges in the primitive cell, in our DFT code (144 atoms): 24 s on one H200.", "HISS in our DFT code: both charges' relaxations, the points of both curves, and the searches for lower electronic states (144 atoms): 377 s on one H100.", "HISS relaxation of the perfect supercell, and band edges in the primitive cell, in our DFT code (144 atoms): 34 s on one H200.", "r²SCAN in our DFT code: both charges' relaxations, the points of both curves, and the searches for lower electronic states (144 atoms): 1,946 s on 32 vCPUs (Intel Xeon Platinum 8488C).", "r²SCAN relaxation of the perfect supercell, and band edges in the primitive cell, in our DFT code (144 atoms): 17 s on 32 vCPUs (AMD EPYC).", "HSE06 relaxation of the perfect supercell, and band edges in the primitive cell, in our DFT code (312 atoms): 29 s on one H100.", "HSE06 search for the two states' crossing in all coordinates, in our DFT code (144 atoms): 1,240 s on one H100.", "two points in the RPA on HSE06's orbitals in our DFT code, in the small cell, 2 runs (96 atoms): 399 to 948 s each on one H100."]}